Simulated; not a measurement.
{"formula": "Nb4GeB", "space_group": "P4/mcc", "property": "relaxed structure and formation energy", "method": {"name": "r²SCAN", "program": "dft", "known_error": "On alloys and other crystals with few anions or none in our tests, it missed measured formation enthalpies by 0.05 eV per atom and volumes by 1.5% on average. Its competing phases and elements may have used any of our builds. Put on one zero, their energies agreed within 0.13 meV per atom in nine of ten, but about one magnetic run in fifty ended in another state."}, "notes": ["A learned potential took the relaxation's first steps, and DFT finished it. No distortion of lower symmetry was looked for, except any that an order of spins or orbitals brings, so the crystal may be unstable against one.", "The hull is built from a list of measured and predicted phases of these elements, in the same method. Most of those were relaxed by a learned potential and then loosely by DFT, which in a few left the potential's cell as it was.", "In our tests the cohesive energies of 22 transition metals missed by 0.4 eV per atom on average, and a compound carries its elements' errors in proportion.", "The states at the Fermi level are averaged over about 0.1 eV.", "The formation energy is relative to bcc Nb, diamond Ge and α-rhombohedral B.", "Our list of phases has no other structure of this formula, so none was compared."], "values": {"formation_energy_eV_per_atom": -0.518, "energy_above_hull_meV_per_atom": 59, "cohesive_energy_eV_per_atom": 6.48, "band_gap_eV": 0.0, "states_at_fermi_level_per_eV_per_atom": 0.43, "unenhanced_sommerfeld_coefficient_mJ_per_K2_per_mol_of_atoms": 1.01, "density_g_per_cm3": 8.2, "volume_Å3_per_atom": 15.36, "magnetic_order": "none", "dimensions_of_bonding": 3, "is_polar": false, "nearest_neighbours_Å": {"Nb–B": 2.44, "Ge–Ge": 2.55}, "neighbours": {"Nb": "2 B at 2.44 Å (63° apart), 2 Ge at 2.73 Å and 11 Nb at 2.81 to 3.41 Å", "Ge": "2 Ge at 2.55 Å and 8 Nb at 2.73 Å", "B": "8 Nb at 2.44 Å [BNb₈ square antiprism]"}, "lowest_mixture_of_other_formulas": [{"formula": "Nb5GeB2", "space_group": "I4/mcm", "share_of_atoms": 0.667, "formation_energy_eV_per_atom": -0.674, "structure_is_by_analogy": true}, {"formula": "Nb2Ge", "space_group": "Pnma", "share_of_atoms": 0.25, "formation_energy_eV_per_atom": -0.511, "structure_is_from": "Alexandria"}, {"formula": "Nb", "share_of_atoms": 0.083}], "energy_above_that_mixture_meV_per_atom": 59}, "structure": {"cell": {"a": 6.016, "c": 5.091}, "sites": [["Nb", "8m", 0.1842, 0.3563, 0], ["Ge", "2a", 0, 0, 0.25], ["B", "2c", 0.5, 0.5, 0.25]], "relaxed_in": "r²SCAN", "before_relaxation": {"source": "a calculated one from the Alexandria database", "space_group": "P4/mcc", "cell": {"a": 6.046, "c": 5.119}, "sites": [["Nb", "8m", 0.1845, 0.3567, 0], ["Ge", "2a", 0, 0, 0.25], ["B", "2c", 0.5, 0.5, 0.25]]}}, "notes_on_the_results": {"notes": ["No lower state came from starting with parallel spins."]}, "run_times": {"relaxation_and_ground_state": ["The learned potential PET-MAD, first guess at the structure, which DFT may not use (12 atoms): 12 s on 4 vCPUs (AMD EPYC).", "r²SCAN single point, 5 runs (12 atoms): from 7 s (160 k-points, light settings) to 16 s (160 k-points, spin-polarised, light settings) on 4 vCPUs (AMD EPYC), summing to 55 s.", "r²SCAN relaxation (12 atoms, 180 k-points, 5 steps): 8 s on 16 vCPUs (AMD EPYC).", "r²SCAN single point with band energies (12 atoms, 250 k-points, bands at 138 k-points): 10 s on 16 vCPUs (AMD EPYC).", "Together these used 9.3 vCPU-minutes."]}}